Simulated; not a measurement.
{"fragment": "Al(N(CH3)2)2Cp", "formula": "AlC9H17N2", "abbreviations": {"Cp": "cyclopentadienyl, C5H5"}, "face": "IrAl(110)", "about": "Part of a network of reactions for the thermal atomic layer deposition of IrAl on itself. The slab was cut from the crystal at rev-vdW-DF2's lattice (a = 3.006 Å), and is 6.5 Å thick, with its lowest 50% of atoms held and Al and Ir outermost. In rev-vdW-DF2 it had the lowest surface energy, by only 1 to 3%, of 8 endings of 5 low-index faces that aren't polar, each in its smallest cell, at chemical potentials midway between those of the film's equilibria with its two neighbouring solids. In rev-vdW-DF2's tests of this slab with Cl, CO and an adatom, a finer k-mesh than the energies' moved an energy of adsorption by up to 0.04 eV (2.2%), a wider cell (where the site was the same) by 0.02 eV (1.0%), and more held layers by 0.08 eV (4.1%), where the percentages are of those energies' mean size.", "method": "Plane-wave PAW DFT. rev-vdW-DF2 made the structures and vibrations, from starts that learned potentials proposed, and r²SCAN+rVV10, optB88-vdW and RPBE are single points on those structures. optB88-vdW is close kin to rev-vdW-DF2, so their agreement shows little, and RPBE has no dispersion, so it binds large fragments too weakly. A star marks what is adsorbed. Each fragment is alone in its cell on a clean face, where a film that grows is crowded and rough. Energies are electronic, with no zero-point energy unless they say so. The slab is Al56Ir56, with its lowest 56 atoms held, in a cell of 1.79 nm² by 25 Å, with a dipole correction. Its k-mesh is 2×2 shifted for structures and 2×2 shifted for energies, which are extrapolated from a Gaussian smearing of 0.2 eV. Each energy had a search for lower electronic states. rev-vdW-DF2's also tested for a magnet, and the other methods have spin only where it found one. Free molecules and solids were relaxed in rev-vdW-DF2 too, in cells and meshes of their own, and each method has one cutoff for them and the slab. Atoms count as bonded within 1.22 times the sum of their covalent radii plus 0.1 Å, and hollows of different stacking aren't told apart. Wavenumbers are with the slab held still, so by the reduced mass the stretch of a bond to one of its atoms is too low, by up to about half where that atom is much the lighter.", "search": "The learned potential PET-MAD relaxed 112 starts, which were made by docking it at random sites. It then tried 96 changes to the lowest. Another learned potential relaxed 144 more starts. DFT relaxed 2 of the proposed structures.", "known_errors": ["Against 9 binding energies of H, O and small molecules on Ru, Rh and Ir, derived from measurements, the mean absolute error was 0.33 eV (29% of the mean size) in rev-vdW-DF2, 0.49 (43%) in r²SCAN+rVV10, 0.33 (29%) in optB88-vdW and 0.29 (25%) in RPBE. In rev-vdW-DF2, all of them were too strong. RPBE's error is mostly that of NH₃ and two alkanes, which it binds too weakly or not at all. In rev-vdW-DF2, 7 differences between them of over 0.2 eV (0.61 on average) were 25% off, and 100% had the right sign. So rev-vdW-DF2 missed our pass mark (0.2 eV and 25%, with differences under 50% off and 85% right in sign). Trends between faces are barely tested. No measured case had a halogen, a precursor or a large ligand, or was on Mo or a compound.", "In all 26 whole reactions that were checked against tabulated enthalpies (of metal halides, carbonyls and RuO₄), all four methods put the way from the gaseous precursor to the film too far uphill, by a mean 1.6 to 1.9 eV a molecule (47% to 57% of the mean size). Their spread doesn't show this error, and how it's shared among the steps is unknown.", "A random 75 early fragments were searched again, about three times as hard and from another seed. In rev-vdW-DF2 that found a state over 0.1 eV lower (3% of a mean formation energy) in 6 of them, by at most 0.8 eV. The larger ones among them had had about 50 to 65 starts on PET-MAD, where later ones have 112."], "first_starts_that_became_something_else_on_PET-MAD": {"Al(N(CH3)2)2* + (Cp)*": 4, "Al(N(CH3)2)(Cp)* + N(CH3)2*": 2, "Al(cyclo[CCHCHCHCH])(N(CH3)2)2* + H*": 1, "Al(cyclo[CCHCHCHCH])(N(CH3)2)* + N(CH3)2* + H*": 1, "others": 1}, "adsorption_energy_eV": {"reaction": "Al(N(CH3)2)2Cp(g) → Al(N(CH3)2)2(Cp)*", "rev-vdW-DF2": -3.62, "r²SCAN+rVV10": -4.21, "optB88-vdW": -3.38, "RPBE": -1.28, "range": "2.93 eV, 94% of their mean size (0.83 eV without RPBE)", "signs": "agree"}, "formation_energy_eV": {"reaction": "Al(solid) + 9 CH4(g) + 2 NH3(g) → Al(N(CH3)2)2(Cp)* + 12.5 H2(g)", "rev-vdW-DF2": 5.6, "r²SCAN+rVV10": 6.24, "optB88-vdW": 5.54, "RPBE": 9.68, "range": "4.14 eV, 61% of their mean size (0.70 eV without RPBE)", "signs": "agree"}, "desorption": {"about": "Whole, by detailed balance with an ideal gas, assuming that every collision sticks with no barrier, on 15 sites a nm². It may react sooner. The adsorbate's atoms vibrate harmonically on a rigid slab, with imaginary modes and those under 50 cm⁻¹ raised to that, which understates the entropy of what is loosely bound.", "°C": [200, 300, 400], "rev-vdW-DF2_zero_point_change_on_adsorbing_eV": 0.03, "free_energy_of_adsorption_at_10_Pa_eV": {"rev-vdW-DF2": [-1.92, -1.56, -1.21], "r²SCAN+rVV10": [-2.51, -2.15, -1.8], "optB88-vdW": [-1.67, -1.31, -0.96], "RPBE": [0.42, 0.78, 1.13]}, "log10_rate_constant_per_s": {"rev-vdW-DF2": [-16.6, -10.0, -5.4], "r²SCAN+rVV10": [-22.9, -15.2, -9.8], "optB88-vdW": [-14.0, -7.8, -3.5], "RPBE": [8.3, 10.6, 12.2], "range": [31.2, 25.8, 22.0], "range_without_RPBE": [8.9, 7.4, 6.3]}}, "in_rev-vdW-DF2": {"bonded": "Al to 1 Al and 2 Ir; N to 1 Ir; C to 1 Ir (×4); C to 1 Al", "bonds_to_the_slab_Å": {"Al1–Ir(s)": [2.5, 2.97], "Al1–Al(s)": [2.65], "N6–Ir(s)": [2.26], "C20–Ir(s)": [2.22], "C22–Ir(s)": [2.23], "C24–Ir(s)": [2.19], "C26–Al(s)": [2.3], "C28–Ir(s)": [2.21]}, "own_bonds_Å": {"Al1–N6": 1.96, "C2–N6": 1.48, "N6–C7": 1.48, "Al1–N15": 1.82, "C11–N15": 1.45, "N15–C16": 1.45, "C20–C22": 1.5, "C22–C24": 1.45, "Al1–C26": 2.19, "C24–C26": 1.52, "C20–C28": 1.45, "C26–C28": 1.52}, "bader_charge_e": -0.16, "bader_charges_e": {"Al1": 2.29, "C2": 0.3, "N6": -1.2, "C7": 0.32, "C11": 0.35, "N15": -1.37, "C16": 0.35, "C20": -0.17, "C22": -0.18, "C24": -0.12, "C26": -0.69, "C28": -0.12}, "work_function_eV": {"clean": 5.18, "with_it": 4.41}, "d_band_centre_of_the_bonded_atoms_when_clean_eV": -1.7, "largest_move_of_a_slab_atom_Å": 0.17, "wavenumbers_cm-1": "53 63 74 99 118 134 169 176 191 201 204 227 238 246 261 282 285 291 318 328 363 387 391 408 477 526 558 583 600 738 749 849 861 873 899 915 925 956 960 964 996 1011 1031 1048 1053 1061 1074 1105 1117 1125 1143 1156 1186 1219 1237 1253 1302 1320 1380 1391 1393 1410 1414 1418 1424 1427 1434 1444 1447 1466 2830 2834 2855 2857 2867 2870 2888 2934 2941 2953 2966 2974 3049 3054 3063 3066 3082", "poses_and_their_eV_above_it_on_the_structures_mesh": [["Al to 1 Al and 2 Ir; N to 1 Ir; C to 1 Ir (×4); C to 1 Al", 0.0], ["Al to 2 Al and 1 Ir; N to 1 Al (×2); C to 1 Ir (×2)", 0.46]], "structure_Å": "Al1 0.00 0.00 2.04; C2 0.20 2.72 2.75; H3 0.15 2.61 3.85; H4 -0.83 2.68 2.37; H5 0.61 3.72 2.53; N6 1.05 1.65 2.18; C7 2.34 1.73 2.89; H8 3.01 0.93 2.57; H9 2.84 2.69 2.68; H10 2.18 1.65 3.98; C11 -0.44 -0.01 4.87; H12 0.63 0.24 4.83; H13 -0.55 -0.87 5.55; H14 -0.96 0.85 5.36; N15 -0.98 -0.30 3.55; C16 -2.37 -0.68 3.62; H17 -2.52 -1.55 4.29; H18 -2.75 -0.94 2.63; H19 -3.01 0.14 4.02; C20 2.30 -3.79 1.89; H21 2.32 -4.78 2.36; C22 3.53 -2.93 1.89; H23 4.45 -3.28 2.37; C24 3.10 -1.55 1.96; H25 3.76 -0.83 2.46; C26 1.60 -1.48 2.21; H27 1.46 -1.24 3.28; C28 1.15 -2.91 1.98; H29 0.23 -3.25 2.46; Al(s) 1.32 -1.01 -0.02; Ir(s) -1.14 -0.15 -0.18; Ir(s) 1.31 1.63 -0.06; Ir(s) 1.35 -3.63 -0.11; Ir(s) 3.76 -1.93 -0.10"}, "notes_on_the_results": {"doubts": ["It has a ring that lies on the slab, and holds its Al by only one carbon, so it's well on the way to splitting."]}, "run_times": ["a search for a fragment's poses with the learned potential PET-MAD (141 atoms): 2,745 s on 16 vCPUs (Intel Xeon).", "relaxations with a learned potential, and not DFT (141 atoms): 35 s on one shared H100.", "rev-vdW-DF2 relaxation of a slab, 3 runs (112 to 141 atoms): 81 to 400 s each on 16 vCPUs (AMD EPYC, Intel Xeon).", "rev-vdW-DF2 single point on a slab, with a search for lower electronic states, 3 runs (112 to 141 atoms): 57 to 543 s each on 16 vCPUs (AMD EPYC).", "r²SCAN+rVV10 single point on a slab, with a search for lower electronic states, 2 runs (112 to 141 atoms): 171 to 245 s each on 16 vCPUs (AMD EPYC).", "optB88-vdW single point on a slab, with a search for lower electronic states, 2 runs (112 to 141 atoms): 64 to 75 s each on 16 vCPUs (AMD EPYC).", "RPBE single point on a slab, with a search for lower electronic states, 2 runs (112 to 141 atoms): 50 to 53 s each on 16 vCPUs (AMD EPYC).", "rev-vdW-DF2 force constants of an adsorbate by finite differences in the DFT code, 5 runs (141 atoms): 785 to 1,948 s each on 16 vCPUs (AMD EPYC, Intel Xeon)."]}